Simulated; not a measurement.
{"formula": "TlSrVO4", "space_group": "P2_12_12_1", "property": "effective masses", "method": {"name": "r²SCAN without spin–orbit coupling or phonons, as the bare bands' conductivity masses, averaged over each edge's carriers at 300 K", "program": "The DFT code and BoltzTraP2 26.3.1"}, "notes": ["A carrier's mass is the harmonic mean over directions.", "The distance to the next band is the least at one k-point, among the states within 0.1 eV of the edge.", "Spin–orbit coupling on its heavy atoms can change the masses markedly.", "Coordinates of k are in the reciprocal axes of the conventional cell.", "The remaining notes are on the crystal's structure and ground state.", "In our tests on thirteen oxides of pentavalent V, the gap in r²SCAN was from 13% narrower than the measured one to 30% wider, and more often wider."], "caution": "Some of these results are doubtful; see the notes after them.", "structure": {"cell": {"a": 5.863, "b": 7.572, "c": 10.01}, "sites": [["Tl", "4a", 0.0211, 0.0857, 0.422], ["Sr", "4a", 0.0234, 0.2508, 0.7949], ["V", "4a", 0.0155, 0.5319, 0.418], ["O", "4a", -0.001, 0.4486, 0.5776], ["O", "4a", 0.069, 0.7517, 0.4357], ["O", "4a", 0.238, 0.9923, 0.1643], ["O", "4a", 0.2459, 0.4504, 0.3329]], "relaxed_in": "r²SCAN", "starting_structure": "a measured one from the Crystallography Open Database"}, "values": {"electron_mass_mₑ": 3.9, "electron_masses_by_direction_mₑ": {"along a": 2.9, "along b": 3.9, "along c": 6.2}, "electron_density_of_states_mass_mₑ": 4.7, "effective_density_of_conduction_states_at_300_K_per_cm3": 2.5e+20, "conduction_bottom_at": "zone-boundary point k = (0, 0.5, 0)", "distance_to_the_next_conduction_band_eV": 0.0, "hole_mass_mₑ": 1.8, "hole_masses_by_direction_mₑ": {"along c": 1.0, "along a": 1.9, "along b": 6.4}, "hole_density_of_states_mass_mₑ": 3.6, "effective_density_of_valence_states_at_300_K_per_cm3": 1.7e+20, "valence_top_at": "near k = (0.3, 0, 0)", "distance_to_the_next_valence_band_eV": 0.03}, "ground_state": {"method": "r²SCAN", "program": "dft", "energy_above_hull_meV_per_atom": 0, "magnetic_order": "none"}, "notes_on_the_results": {"notes": ["Two bands meet at the conduction bottom, to within 5 meV."], "on_the_method": {"known_error": "We have no test on bands as narrow as its electrons', whose masses depend strongly on the functional, and whose real carriers often hop as small polarons, while in our tests the holes' masses of nine semiconductors were 13% off HSE06's."}}, "run_times": {"this_property": ["r²SCAN single point with band energies, 6 runs (28 atoms, 24 k-points): from 20 s (bands at 30 k-points) to 97 s (bands at 320 k-points) on 16 vCPUs (AMD EPYC), summing to 6.7 min.", "r²SCAN single point with band energies (28 atoms, 24 k-points, bands at 1 k-point): 26 s on 4 vCPUs (AMD EPYC).", "BoltzTraP2, band interpolation and Boltzmann transport (28 atoms, 12 bands, 608 irreducible k-points): 14 s on 4 vCPUs (Intel Xeon).", "Together these used 1.8 vCPU-hours."]}}